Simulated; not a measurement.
{"formula": "Pt2Si", "space_group": "P-62m", "property": "thermal expansion", "method": {"name": "harmonic phonons by finite displacements in r²SCAN", "program": "Our DFT code for the forces and phonopy 4.13 for the interpolation, with our own scripts for the force constants and sums", "known_error": "In our tests of r²SCAN, 11 of 136 crystals with a measured structure had an imaginary mode, and in 7 crystals whose lowest mode was at 20i to 73i cm⁻¹, VASP's lay within 9 cm⁻¹ of it."}, "notes": ["The electrons are smeared by 0.15 eV, which weakens any anomaly that comes from the Fermi surface.", "In a metal an imaginary mode can depend on the functional: in our test on a compound without moments, one of about 70i cm⁻¹ in r²SCAN was a real 75 in PBEsol.", "The k-points can move a metal's low modes far: in our tests a denser mesh raised one by half in one metal, and made a large imaginary one real in another.", "The values leave out spin–orbit coupling.", "The remaining notes are on the crystal's structure and ground state.", "A real form can lie above another if it is made at high pressure or temperature. DFT can also misrank two forms, as r²SCAN puts rutile above anatase, and hcp Co above bcc."], "caution": "Some of these results are doubtful; see the notes after them.", "structure": {"cell": {"a": 6.473, "c": 3.612}, "sites": [["Pt", "3f", 0.3814, 0, 0], ["Pt", "3g", 0.7238, 0, 0.5], ["Si", "1a", 0, 0, 0], ["Si", "2d", "1/3", "2/3", 0.5]], "relaxed_in": "r²SCAN", "starting_structure": "a calculated one from the Materials Project"}, "values": {"mean_linear_expansion_at_300_K_1e-6_per_K": null}, "ground_state": {"method": "r²SCAN", "program": "our DFT code", "energy_above_hull_meV_per_atom": 122, "magnetic_order": "none"}, "notes_on_the_results": {"notes": ["No expansion was calculated, since the quasi-harmonic approximation needs every phonon to be real.", "The imaginary modes weren't calculated again with more k-points, although too few can make one where the bands are steep.", "There are imaginary modes at 2 of the 4 wavevectors that were calculated. The lowest calculated mode is 43i cm⁻¹ at Γ. It has 95% of its kinetic energy on Si, and moves the atoms mostly along c. Si moves furthest. So the crystal, as calculated, would distort at 0 K, unless zero-point motion prevents it. Heat can make such a structure stable, which harmonic phonons can't show.", "The remaining notes are on the crystal's structure and ground state.", "The crystal lies 122 meV per atom above another structure of this formula, a measured one (COD 1539010) in space group I4/mmm."]}, "run_times": {"this_property": ["Our DFT code, r²SCAN single point (9 atoms, 576 k-points): 22 s on 4 vCPUs (AMD EPYC).", "Our DFT code, r²SCAN single point, 28 runs: from 14 s (9 atoms, 576 k-points) to 45 s (18 atoms, 288 k-points) on 16 vCPUs (AMD EPYC), summing to 15 min.", "phonopy, phonon spectrum and thermal properties from given force constants (9 atoms): 2 s on 4 vCPUs (AMD EPYC).", "phonopy, phonon density of states from given force constants (9 atoms): 1 s on 4 vCPUs (Intel Xeon).", "Together these used 4.0 vCPU-hours."]}}